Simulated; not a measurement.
{"formula": "Cs4AgBr3", "space_group": "Cmmm", "property": "Bader charges", "method": {"name": "r²SCAN+rVV10, with Bader's analysis of the density", "program": "our DFT code", "known_error": "In our tests on over 100 crystals, our DFT code's and VASP's mean charges of an element differed by 0.01 e in the median, and by about 0.3 e at most, in perchlorates, where our DFT code's match a calculation with all the electrons."}, "notes": ["A Bader charge is not an oxidation state: in a salt it's usually smaller, and in an alloy it also counts how the atoms share the space.", "Our own script averages the atoms' charges, and gives any maximum of the density on a bond between two like atoms of a non-metal or metalloid to those atoms.", "The remaining notes are on the crystal's structure and ground state.", "r²SCAN+rVV10 puts Cu's and Ag's filled d levels too high, so such a compound's gap is typically 1 to 2 eV too narrow, and can close."], "structure": {"cell": {"a": 10.33, "b": 14.549, "c": 5.127}, "sites": [["Cs", "4g", 0.2434, 0, 0], ["Cs", "4j", 0, 0.2474, 0.5], ["Ag", "2c", 0.5, 0, 0.5], ["Br", "2d", 0, 0, 0.5], ["Br", "4e", 0.25, 0.25, 0]], "relaxed_in": "r²SCAN+rVV10", "starting_structure": "a calculated one from the Alexandria database"}, "values": {"mean_charges_e": {"Cs": 0.81, "Ag": -0.71, "Br": -0.84}, "mean_basin_volumes_Å3": {"Cs": 42.1, "Ag": 54.6, "Br": 49.3}}, "ground_state": {"method": "r²SCAN+rVV10", "program": "our DFT code", "energy_above_hull_meV_per_atom": 96, "magnetic_order": "none"}, "notes_on_the_results": {"notes": ["The basins leave out 4% of the cell, where the density is under 0.001 electrons per bohr³."]}, "run_times": {"this_property": ["Our DFT code, r²SCAN+rVV10 single point with Bader charges (8 atoms, 120 k-points): 15 s on 4 vCPUs (AMD EPYC)."]}}